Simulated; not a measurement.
{"formula": "GeS2", "space_group": "Fdd2", "property": "electronic permittivity and Born charges", "method": {"name": "HSE06 perturbation theory, with the ions held, on the structure from r²SCAN+rVV10", "program": "dft", "known_error": "In our tests of HSE06 on 19 crystals without moments, the electronic permittivity was typically 2% from the measured one, and at worst 35% too low."}, "notes": ["The indices and the reflectance, at normal incidence, hold well below the gap and above the vibrations, and the polarisability is by Clausius and Mossotti's relation. A single permittivity is a mean over directions, and the single index and the reflectance follow from the mean electronic permittivity. The principal indices are listed lowest first, and the birefringence is their spread.", "Tensors have x along a and y in the plane of a and b, and a Born tensor is that of the atom at its site's listed position, with a row for each direction of the field. An element's sites are numbered in the structure's order.", "The structure's stability wasn't tested in HSE06.", "The remaining notes are on the crystal's structure and ground state.", "The gap in r²SCAN+rVV10 is typically 20 to 30% too narrow, by our tests."], "values": {"electronic_permittivity": 4.63, "refractive_index": 2.15, "principal_refractive_indices": [2.041, 2.185, 2.226], "birefringence": 0.186, "reflectance_below_the_gap": 0.134, "electronic_polarisability_Å3_per_formula_unit": 9.94, "electronic_permittivity_tensor": [[4.77, 0, 0], [0, 4.96, 0], [0, 0, 4.16]], "born_charges_e": [{"site": "Ge1", "mean": 2.75, "tensor": [[2.75, -0.53, 0], [1.03, 3.46, 0], [0, 0, 2.03]]}, {"site": "Ge2", "mean": 2.71, "tensor": [[2.95, 0.84, 0.67], [0.22, 3.2, -0.17], [0.77, 0.45, 1.97]]}, {"site": "S1", "mean": -1.42, "tensor": [[-1.23, 0.73, -0.04], [0.46, -2.02, 0.03], [0.16, -0.23, -1.01]]}, {"site": "S2", "mean": -1.33, "tensor": [[-1.89, 0.15, 0.81], [0.13, -1.01, -0.06], [0.78, -0.07, -1.1]]}, {"site": "S3", "mean": -1.33, "tensor": [[-1.21, 0.4, 0.48], [0.52, -1.9, -0.63], [0.37, -0.57, -0.88]]}]}, "measured": ["Measured: refractive index 2.25 (orthorhombic, single crystal, least principal value, yellow light).", "Measured: refractive index 2.3 (orthorhombic, single crystal, greatest principal value, yellow light)."], "structure": {"cell": {"a": 11.76, "b": 22.523, "c": 6.891}, "sites": [["Ge", "8a", 0, 0, 0], ["Ge", "16b", 0.1241, 0.1124, 0.2663], ["S", "16b", 0.0498, 0.4258, 0.3033], ["S", "16b", 0.0597, 0.3717, 0.8171], ["S", "16b", 0.0908, 0.2712, 0.4115]], "relaxed_in": "r²SCAN+rVV10", "starting_structure": "a calculated one from the Materials Project"}, "ground_state": {"method": "r²SCAN+rVV10", "program": "dft", "energy_above_hull_meV_per_atom": 7, "magnetic_order": "none"}, "notes_on_the_results": {"notes": ["The field's k-mesh was a little too coarse. So the response is corrected by two thirds of the change that r²SCAN shows from that mesh to a converged one, since HSE06's electronic permittivity changed by about that share in our tests. Uncorrected, its mean is 4.56.", "The remaining notes are on the crystal's structure and ground state.", "The crystal lies 7 meV per atom above another structure of this formula, a measured one (COD 1528803) in space group I-42d."]}, "run_times": {"this_property": ["HSE06 single point (18 atoms, 15 k-points): 90 s on 16 vCPUs (AMD EPYC).", "HSE06 DFPT permittivity and Born charges with their ground state (18 atoms, 15 k-points): 21 min on 16 vCPUs (AMD EPYC).", "r²SCAN DFPT permittivity and Born charges with their ground state, 2 runs (18 atoms): 74 s (15 k-points) and 5.5 min (32 k-points, 432-point k-mesh for the field's response in a reduced basis) on 16 vCPUs (AMD EPYC).", "Together these used 7.9 vCPU-hours."]}}